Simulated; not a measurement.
{"formula": "Ir3Si5", "space_group": "P2_1/c", "property": "point defect", "of": {"defect": "B on Si's site", "site": ["Si", "4e", 0.2587, 0.5123, 0.7052]}, "method": {"name": "HSE06 supercell at one k-point, with the atoms held where r²SCAN left them after a search in PBEsol, and corrected for its size", "program": "VASP 6.6.1, with our DFT code for the band gap and the permittivities, and pydefect 0.10.1 for the correction", "known_error": "Only two deep acceptors' levels were checked, which were 0.06 and 0.13 eV deeper than measured."}, "notes": ["This method can miss carriers that trap themselves on low-spin Co in its oxides, so it may miss one on Ir here, and a shallow level may in truth be deep.", "Only the nearest neighbours are listed, so longer bonds may be left out.", "A shallow level's depth isn't the hybrid's own, since the model takes its mass and permittivity from the study in r²SCAN.", "The remaining notes are on the crystal's structure and ground state.", "In an intermetallic compound, boride, carbide or silicide of a transition metal, the gap in r²SCAN can be too wide as well as too narrow."], "caution": "Some of these results are doubtful; see the notes after them.", "structure": {"cell": {"a": 6.427, "b": 14.223, "c": 11.563, "beta": 116.51}, "sites": [["Ir", "4e", 0.0491, 0.2475, 0.2557], ["Ir", "4e", 0.0801, 0.5432, 0.2725], ["Ir", "4e", 0.2332, 0.6642, 0.9941], ["Ir", "4e", 0.236, 0.6662, 0.6329], ["Ir", "4e", 0.4283, 0.0983, 0.1111], ["Ir", "4e", 0.4324, 0.0933, 0.6033], ["Si", "4e", 0.0482, 0.1495, 0.0912], ["Si", "4e", 0.0732, 0.1573, 0.4316], ["Si", "4e", 0.1339, 0.1094, 0.6716], ["Si", "4e", 0.1387, 0.1133, 0.8912], ["Si", "4e", 0.2569, 0.5105, 0.924], ["Si", "4e", 0.2587, 0.5123, 0.7052], ["Si", "4e", 0.328, 0.5566, 0.165], ["Si", "4e", 0.3507, 0.5627, 0.5086], ["Si", "4e", 0.3827, 0.7482, 0.8562], ["Si", "4e", 0.4473, 0.2197, 0.3066]], "relaxed_in": "r²SCAN", "starting_structure": "a calculated one from the Materials Project"}, "values": {"host_band_gap_eV": 1.5, "stable_charges": [0, -1], "transition_levels": [{"charges": "0/-1", "above_valence_band_eV": 0.01, "below_conduction_band_eV": 1.49, "kind": "shallow acceptor"}]}, "ground_state": {"method": "r²SCAN", "program": "our DFT code", "energy_above_hull_meV_per_atom": 0, "magnetic_order": "none"}, "notes_on_the_results": {"notes": ["Charges from +1 to −1 were calculated, in a supercell of 128 atoms whose images lie 11.6 Å apart. There, at one mean-value k-point, away from Γ, VASP relaxed eight defect structures with PBEsol, and then, with r²SCAN, the best at each charge that the defect held. A relaxation stops, often at its first step in the second functional, once it is predicted to gain under 4 meV more in the first or 8 meV in the second, and that gain is counted. One that runs out of steps may have up to 50 meV left. The size correction (after Kumagai and Oba) uses a static permittivity of 29 to 33 by axis. Of three sites it is on the one that is lowest at a charge of −1, by 0.45 and 0.47 eV in PBEsol. Its other charges were started only there, and on another site its levels may differ. Of the ten sites that Si has, only three were calculated.", "VASP then ran HSE06 on two of the defect's structures and on the perfect cell, with the atoms held. Those are the states that were stable in r²SCAN or might become so, and the hybrid hasn't tested any other charge. The valence-band top is the perfect cell's highest level, moved by r²SCAN's step from its k-point to the true top, and the gap of 1.5 eV is HSE06's by our DFT code. These values leave out spin–orbit coupling, which narrows the ground state's gap by 0.06 eV.", "As the Fermi level rises through the gap, the defect's charge goes from 0 to −1. (0/−1) is shallow: no deeper state of its hole was found, and a hydrogen-like model with a calculated band mass of 0.96 free-electron masses binds it by roughly 0.013 eV. No positive state was found to be stable in the gap.", "Counting from the valence-band top, the study from r²SCAN's energies, in the same gap, has (0/−1) shallow, about 0.013 eV from the valence-band top by a hydrogen-like model.", "At a charge of −1, it has 4 Ir at 2.20 to 2.45 Å and 5 Si at 2.38 to 2.67 Å, where Si had 4 Ir at 2.32 to 2.50 Å and 5 Si at 2.54 to 2.70 Å.", "In HSE06 some of the charge is in a band at a charge of 0, so that state is left out.", "These further numbers aren't settled. A state at a charge of 0 isn't counted, since some of the charge is in a band. If it is counted, then by HSE06's own states, at 0 and −1, (0/−1) lies 0.06 eV above the valence-band top. The energy of so spread a hole depends on the cell. At its one k-point, the perfect crystal's highest filled level lies 0.09 eV below the valence-band top, and the hole gains up to 0.07 eV by exchange with itself."]}, "run_times": {"this_property": ["Our DFT code, r²SCAN single point (64 atoms, 12 k-points): 14 s on 16 vCPUs (AMD EPYC).", "Our DFT code, HSE06 single point with band energies (64 atoms, 6 k-points, bands at 3 k-points): 5.0 min on 32 vCPUs (AMD EPYC).", "Our DFT code, r²SCAN single point with band energies (64 atoms, 24 k-points, bands at 4 k-points): 25 s on 16 vCPUs (AMD EPYC).", "Our DFT code, r²SCAN DFPT Γ-point phonons, permittivity and Born charges with their ground state (64 atoms, 36 k-points, further k-points of its own for the field's response): 37 min on 16 vCPUs (AMD EPYC).", "pydefect, finite-size charge corrections, 8 runs: 2 to 3 s each on 4 vCPUs, summing to 18 s.", "Its runs, timed or not, include those on the perfect crystal, and the semilocal search for the defect's structures."]}}